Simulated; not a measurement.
{"formula": "C3H4Cl2N4O4", "space_group": "Cc", "property": "effective masses", "method": {"name": "r²SCAN+rVV10 without spin–orbit coupling or phonons, as the bare bands' conductivity masses, averaged over each edge's carriers at 300 K", "program": "The DFT code and BoltzTraP2 26.3.1"}, "notes": ["A carrier's mass is the harmonic mean over directions.", "The distance to the next band is the least at one k-point, among the states within 0.1 eV of the edge.", "A density-of-states mass gives the effective density of states at 300 K, and can lie under the conductivity mass where a band isn't parabolic.", "Values are capped at 50 mₑ. A heavier mass is only rough, and the interpolation's noise can make it far too light.", "Coordinates of k are in the reciprocal axes of the conventional cell.", "The remaining notes are on the crystal's structure and ground state.", "In a crystal of molecules, the gap in r²SCAN+rVV10 was typically 35 to 45% narrower than by G₀W₀ in our tests."], "values": {"electron_mass_mₑ": 11, "electron_masses_by_direction_mₑ": {"at 11° from [101]": 4.3, "at 9° from [10−1]": 22, "along b": "over 50"}, "electron_density_of_states_mass_mₑ": 9.7, "effective_density_of_conduction_states_at_300_K_per_cm3": 7.6e+20, "conduction_bottom_at": "zone-boundary point k = (0, 1, 0)", "distance_to_the_next_conduction_band_eV": 0.0, "hole_mass_mₑ": 28, "hole_masses_by_direction_mₑ": {"at 20° from a": 15, "at 8° from [101]": 31, "along b": "over 50"}, "hole_density_of_states_mass_mₑ": 17, "effective_density_of_valence_states_at_300_K_per_cm3": 1.8e+21, "valence_top_at": "zone-boundary point k = (0.5, 0.5, 0)", "distance_to_the_next_valence_band_eV": 0.0}, "structure": {"cell": {"a": 5.901, "b": 16.4, "c": 8.336, "beta": 100.32}, "sites": [["C", "4a", 0, 0.0877, 0], ["C", "4a", 0.1392, 0.1495, 0.1118], ["C", "4a", 0.1644, 0.1327, 0.7572], ["H", "4a", 0.0791, 0.1357, 0.6305], ["H", "4a", 0.1828, 0.1947, 0.8039], ["H", "4a", 0.3351, 0.1056, 0.7638], ["H", "4a", 0.4338, 0.4629, 0.2798], ["O", "4a", 0.1717, 0.2938, 0.1205], ["O", "4a", 0.1929, 0.0873, 0.3726], ["O", "4a", 0.3566, 0.2585, 0.4844], ["O", "4a", 0.4341, 0.3178, 0.8246], ["N", "4a", 0.0206, 0.0837, 0.8443], ["N", "4a", 0.0485, 0.238, 0.0665], ["N", "4a", 0.0822, 0.1383, 0.2889], ["N", "4a", 0.3664, 0.455, 0.5772], ["Cl", "4a", 0.1888, 0.4787, 0.9537], ["Cl", "4a", 0.433, 0.1438, 0.1228]], "relaxed_in": "r²SCAN+rVV10", "starting_structure": "a measured one from the Crystallography Open Database"}, "ground_state": {"method": "r²SCAN+rVV10", "program": "dft", "energy_above_hull_meV_per_atom": 662, "magnetic_order": "none"}, "notes_on_the_results": {"notes": ["Electrons, whose edge lies at the zone-boundary point k = (0, 1, 0): 4.30 mₑ at 11° from [101], 21.9 at 9° from [10−1] and 460 along b, with a harmonic mean of 10.7. Their density-of-states mass, with all bands and valleys, is 9.67 mₑ. At the edge's own wavevector, the next band lies 0.23 eV higher. Among the states within 0.1 eV of the edge, that vertical distance falls to zero.", "Holes, whose edge lies at the zone-boundary point k = (0.5, 0.5, 0): 15.3 mₑ at 20° from a, 30.7 at 8° from [101] and 130 along b, with a harmonic mean of 28.3. Their density-of-states mass, with all bands and valleys, is 17.3 mₑ. At the edge's own wavevector, the next band lies 0.06 eV lower. Among the states within 0.1 eV of the edge, that vertical distance falls to zero."], "on_the_method": {"known_error": "We have no test on crystals of molecules or on bands as narrow as its electrons' and holes', whose masses depend strongly on the functional, and whose real carriers often hop as small polarons."}}, "run_times": {"this_property": ["r²SCAN+rVV10 single point with band energies, 6 runs (34 atoms, 24 k-points): from 8 s (bands at 1 k-point) to 52 s (bands at 320 k-points) on 16 vCPUs, summing to 2.8 min.", "BoltzTraP2, band interpolation and Boltzmann transport (34 atoms, 6 bands, 295 irreducible k-points): 5 s on 4 vCPUs (AMD EPYC).", "Together these used 45 vCPU-minutes."]}}